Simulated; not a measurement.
{"formula": "Mg2Co3O8", "space_group": "P6_3mc", "property": "band gap and magnetic moments under pressure", "method": {"name": "r²SCAN+U (U = 2.3 eV on Co), from cells of slightly less and more volume with the shape and atoms relaxed, at 0 K", "program": "dft", "known_error": "In our tests of r²SCAN on nine mostly stiff crystals without moments, the gap's dE/d ln V was on average 1.0 eV from the measured one and its dE/dP 7 meV per GPa, though a soft crystal's error per GPa can be many times that, and those tests say nothing of a magnet's slopes."}, "notes": ["The remaining notes are on the crystal's structure and ground state.", "In our tests on oxides, the gap in r²SCAN with a U missed measured ones by 0.5 eV on average, and was about as often too wide as too narrow.", "r²SCAN+U can choose the wrong magnetic order, or give one to a crystal that really has none."], "caution": "Some of these results are doubtful; see the notes after them.", "structure": {"cell": {"a": 5.648, "c": 9.236}, "sites": [["Mg", "2b", "1/3", "2/3", 0], ["Mg", "2b", "1/3", "2/3", 0.4033], ["Co", "6c", 0.1641, 0.8359, 0.6802], ["O", "2a", 0, 0, 0.0733], ["O", "2b", "1/3", "2/3", 0.788], ["O", "6c", 0.1575, 0.8425, 0.2788], ["O", "6c", 0.4813, 0.5187, 0.5655]], "relaxed_in": "r²SCAN+U (U = 2.3 eV on Co)", "starting_structure": "a calculated one from the Alexandria database"}, "values": {"gap_slope_with_pressure_meV_per_GPa": -5.2, "gap_slope_with_log_volume_eV": 0.84, "least_direct_gap_slope_with_log_volume_eV": 0.84, "log_moment_slope_with_log_volume": 0.57, "hydrostatic_bulk_modulus_GPa": 160}, "ground_state": {"method": "r²SCAN+U", "program": "dft", "energy_above_hull_meV_per_atom": 79, "band_gap_eV": 1.4, "magnetic_order": "ferromagnetic", "kind_of_order_is_decided_in_this_method": false}, "notes_on_the_results": {"notes": ["With 2% less and more volume (steps of 0.02 in ln V), and the shape and atoms relaxed, in the same magnetic order, the pressure changes by +3.35 and −3.07 GPa, which is a bulk modulus of 160 GPa. Each 1% of volume changes a by 0.24% and c by 0.53%.", "The r²SCAN+U gap changes by −17 meV when squeezed and by +17 meV when stretched, so dE/d ln V is 0.84 eV and dE/dP is −5.2 meV per GPa.", "The gap stays direct, so the least direct gap has nearly the same slope.", "The integral of the spin density's size, which is 0.30 μB per atom, changes by −1.08% when squeezed and by +1.19% when stretched, so d ln m/d ln V is 0.57. The net moment doesn't change.", "A slope of under 1 eV in the volume is within the method's error, so even its sign is unsure.", "The remaining notes are on the crystal's structure and ground state.", "The magnetic order is undecided, since the lowest states are too close to rank with confidence.", "The gap depends on the order: in r²SCAN+U and on the same k-points, another state, with opposed spins and no net moment, has a gap that is 0.23 eV wider."]}, "run_times": {"this_property": ["r²SCAN+U relaxation in a fixed cell, 5 runs (26 atoms, 196 k-points, spin-polarised): from 27 s (1 step) to 65 s (5 steps) on 16 vCPUs (AMD EPYC), summing to 3.9 min.", "r²SCAN+U single point with band energies, 3 runs (26 atoms, 196 k-points, spin-polarised): from 34 s (bands at 39 k-points) to 37 s (bands at 35 k-points) on 16 vCPUs (AMD EPYC), summing to 1.8 min.", "Together these used 91 vCPU-minutes."]}}